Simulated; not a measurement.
{"formula": "NaTlAu2Te2", "space_group": "P-3m1", "property": "orbital make-up of the electronic states", "method": {"name": "r²SCAN+rVV10, with Löwdin's projections of the states", "program": "our DFT code", "known_error": "In our tests on 61 crystals, our DFT code and VASP agreed within 0.05 eV on a centre and 1 point on a share nine times in ten, but another choice of orbitals often changes a share by 10 to 60% of itself, and typically moves a centre by 0.1 eV, or by 0.3 for an early metal's d and 0.7 for a metal's p."}, "notes": ["Our DFT code projects the states on free atoms' orbitals, made orthogonal by Löwdin's method, and our own script averages over energy, so counts and shares are approximate.", "A shell's centre is the mean energy of the middle 80% of its filled states, over all its element's atoms, and its marks are the means around their 10% and 90% points. Its count includes its share of the bonds, so a formally empty shell has one too.", "Energies are from the Fermi level, and states are counted down to −12 eV, or −17 for Tl 6s, Tl 6p, Te 5s and Te 5p. A shell may have gaps between its marks, so its centre is a mean and needn't be a level. Weight in a distant band can pull a mark far out, and the centre too.", "Densities of states are of both spins, and are converged to about 5%, except beside narrow peaks and in dips. Those at the Fermi level are averaged over about 0.1 eV, so beside a steep edge they take in its tail.", "The rest of the states lies in shells that aren't named, such as most elements' outer s, or in no orbital, as between the atoms. Most metals' empty p shells aren't projected on, so their neighbours' counts and shares take in part of that weight.", "These states are calculated without spin–orbit coupling, which would split Au 5d, Te 5p and Tl 6p."], "caution": "The crystal's structure or ground state is in some doubt; see the notes after the results.", "values": {"filled_shells": {"Tl 6s": {"electrons_per_atom": 2.0, "centre_eV": -5.55, "lower_mark_eV": -7.1, "upper_mark_eV": -2.1}, "Tl 6p": {"electrons_per_atom": 1.1, "centre_eV": null, "lower_mark_eV": null, "upper_mark_eV": -1.7}, "Au 5d": {"electrons_per_atom": 9.7, "centre_eV": -4.57, "lower_mark_eV": -5.9, "upper_mark_eV": -3.0}, "Te 5s": {"electrons_per_atom": 1.8, "centre_eV": -12.07, "lower_mark_eV": -12.6, "upper_mark_eV": -7.2}, "Te 5p": {"electrons_per_atom": 4.6, "centre_eV": -3.46, "lower_mark_eV": -6.5, "upper_mark_eV": -1.3}}, "states_at_the_fermi_level_per_eV_per_atom": 0.032, "mean_states_per_eV_per_atom_in_ranges_from_the_fermi_level": {"−1.5 to 0 eV": 0.28, "−0.3 to 0 eV": 0.047, "0 to 0.3 eV": 0.021, "0 to 1.5 eV": 0.22}, "shares_at_the_fermi_level_percent": {"Te 5p": 64, "Au 5d": 25, "Tl 6p": 2, "Te 5s": 1, "the rest": 8}, "states_at_the_fermi_level_per_eV_per_atom_of_its_element": {"Tl 6s": 0.0, "Tl 6p": 0.003, "Au 5d": 0.024, "Te 5s": 0.001, "Te 5p": 0.062}}, "structure": {"cell": {"a": 4.666, "c": 8.741}, "sites": [["Na", "1a", 0, 0, 0], ["Tl", "1b", 0, 0, 0.5], ["Au", "2d", "1/3", "2/3", 0.2261], ["Te", "2d", "1/3", "2/3", 0.764]], "relaxed_in": "r²SCAN+rVV10", "starting_structure": "a calculated one from the Open Quantum Materials Database"}, "ground_state": {"method": "r²SCAN+rVV10", "program": "our DFT code", "energy_above_hull_meV_per_atom": 23, "magnetic_order": "none"}, "notes_on_the_results": {"notes": ["Part of Tl 6p lies far down, among the s bands, which pull its lower mark down to −11.8 eV, and can pull its centre too, which comes out at −4.46 eV, so neither is given as a value.", "Within 1.5 eV of the Fermi level the density of states, per eV and atom and averaged over about 0.1 eV, is highest (1.05) at −1.40 eV. It stays above half of that from −2.78 to −1.27 eV, which reaches beyond those 1.5 eV. Within 1.5 eV of the Fermi level it is lowest (0.016) at +0.05 eV.", "The remaining notes are on the crystal's structure and ground state.", "The ground state's bands, in r²SCAN+rVV10, touch or overlap only slightly, and that functional can close a real gap."]}, "run_times": {"this_property": ["Our DFT code, r²SCAN+rVV10 single point with density of states (6 atoms, 324 k-points, 2,048-point k-mesh for the density of states): 22 s on 16 vCPUs (Intel Xeon)."]}}